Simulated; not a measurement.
{"formula": "KMnF3", "space_group": "I4/mcm", "property": "relaxed structure and formation energy", "method": {"name": "r²SCAN+U (U = 1.7 eV on Mn)", "program": "dft", "known_error": "On oxides and halides with a U in our tests, it missed measured formation enthalpies by 0.03 eV per atom and volumes by 1% on average. Its competing phases and elements may have used any of our builds. Put on one zero, their energies agreed within 0.13 meV per atom in nine of ten, but about one magnetic run in fifty ended in another state."}, "notes": ["A learned potential took the relaxation's first steps, and DFT finished it. No distortion of lower symmetry was looked for, except any that an order of spins or orbitals brings, so the crystal may be unstable against one.", "The hull is built from a list of measured and predicted phases of these elements, in the same method. Most of those were relaxed by a learned potential and then loosely by DFT, which in a few left the potential's cell as it was.", "The energies of the metals with a U, and of O₂, F₂ and Cl₂, each have a shift that is fitted to measured formation enthalpies.", "In our tests on fluorides of Cr and Co, the method favoured the metal's higher valence by about 0.2 eV per metal atom, which bears on the energy above the hull.", "A label such as F1 counts that element's sites, in the structure's order.", "The formation energy is relative to bcc K, Mn's fitted energy and F₂'s fitted energy.", "In our tests on five chlorides and bromides, the gap in r²SCAN with a U was up to 1.5 eV too narrow. We have tested no fluoride, whose gap may be several eV too narrow.", "r²SCAN+U can choose the wrong magnetic order, or give one to a crystal that really has none."], "values": {"formation_energy_eV_per_atom": -3.037, "energy_above_hull_meV_per_atom": 0, "band_gap_eV": 4.17, "gap_is_direct": false, "least_direct_gap_eV": 4.26, "density_g_per_cm3": 3.42, "volume_Å3_per_atom": 14.65, "magnetic_order": "antiferromagnetic", "kind_of_order_is_decided_in_this_method": true, "net_moment_μB_per_formula_unit": 0.0, "dimensions_of_bonding": 3, "is_polar": false, "nearest_neighbours_Å": {"Mn–F": 2.11, "K–F": 2.76}, "neighbours": {"K": "12 F (4 at 2.76, 4 at 2.94 and 4 at 3.19 Å) [KF₁₂ cuboctahedron]", "Mn": "6 F at 2.11 Å [MnF₆ octahedron]", "F1": "2 Mn at 2.11 Å (180° apart) and 4 K at 2.94 Å", "F2": "2 Mn at 2.11 Å (163° apart) and 4 K (2 at 2.76 and 2 at 3.19 Å)"}, "shortest_distances_of_other_pairs_Å": {"K–Mn": 3.62}, "lowest_mixture_of_other_formulas": [{"formula": "K4Mn3F10", "space_group": "I4/mmm", "share_of_atoms": 0.85, "formation_energy_eV_per_atom": -3.025, "structure_is_from": "Alexandria"}, {"formula": "MnF2", "space_group": "P4_2/mnm", "share_of_atoms": 0.15, "formation_energy_eV_per_atom": -2.953, "structure_is_from": "the Materials Project"}], "energy_above_that_mixture_meV_per_atom": -23}, "measured": ["The measured magnetic order is antiferromagnetic, in a G-type pattern, at 85 K, by neutron diffraction, on a powder (Knight et al., Journal of Alloys and Compounds, 2020).", "The measured Néel temperature is 86.6 K, by photopyroelectric calorimetry, on a single crystal (Salazar et al., arXiv:1001.3572, 2010).", "The measured direction of the moments is along c, at 85 K, by neutron diffraction, on a powder (Knight et al., Journal of Alloys and Compounds, 2020).", "A real order can be non-collinear, or repeat over a longer distance than any of the few arrangements that are calculated.", "Measured on KMnF3 (perovskite, Pm-3m): density 3.42 g/cm³.", "Measured on KMnF3 (perovskite, Pm-3m): density 3.409 g/cm³ (single crystal, 298 K, X-ray density).", "Measured on KMnF3 (Pm-3m): volume 14.66 Å³/atom (190 K, diffraction).", "Measured on KMnF3 (Pm-3m): volume 14.65 Å³/atom (293 K, diffraction)."], "structure": {"cell": {"a": 5.89, "c": 8.446}, "sites": [["K", "4b", 0, 0.5, 0.25], ["Mn", "4c", 0, 0, 0], ["F", "4a", 0, 0, 0.25], ["F", "8h", 0.2126, 0.7126, 0]], "relaxed_in": "r²SCAN+U (U = 1.7 eV on Mn)", "before_relaxation": {"source": "a calculated one from the Materials Project", "space_group": "I4/mcm", "cell": {"a": 5.876, "c": 8.418}, "sites": [["K", "4b", 0, 0.5, 0.25], ["Mn", "4c", 0, 0, 0], ["F", "4a", 0, 0, 0.25], ["F", "8h", 0.2144, 0.7144, 0]]}}, "notes_on_the_results": {"notes": ["Through its 6 F, Mn shares corners with 6 Mn (Mn–F–Mn 163 to 180°). That count leaves out K.", "Another structure of this formula, one from the Materials Project in space group P2_1/m, is level with the crystal, and has nearly the same volume.", "The relaxed crystal is itself among the listed phases, one from the Materials Project, and the Materials Project or the COD lists a sample in its space group.", "Occupations of the d shells' natural orbitals, out of 1 for each spin, with U = 1.7 eV on Mn: Mn, majority 1.00 × 3, 0.99 × 2 and minority 0.08, 0.07, 0.03 × 3.", "The band gap is indirect, from the zone-boundary point k = (0.5, 0, 0.5) to Γ. The least direct gap lies at Γ. Here k is in the reciprocal axes of the conventional cell."]}, "run_times": {"relaxation_and_ground_state": ["The learned potential PET-OMat, first guess at the structure, which DFT may not use (10 atoms): 9 s on 4 vCPUs (AMD EPYC).", "r²SCAN+U single point, 11 runs (spin-polarised): from 7 s (10 atoms, 75 k-points, light settings) to 18 s (10 atoms, 7×7×7 k-mesh) on 4 vCPUs (AMD EPYC), summing to 2.2 min.", "r²SCAN+U relaxation (10 atoms, 75 k-points, spin-polarised, 5 steps): 13 s on 4 vCPUs (AMD EPYC).", "r²SCAN+U single point with band energies, 2 runs (10 atoms, 7×7×7 k-mesh, spin-polarised): 10 s (bands at 25 k-points) and 18 s (bands at 76 k-points) on 16 vCPUs (AMD EPYC).", "Together these used 18 vCPU-minutes."]}}